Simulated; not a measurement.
{"material": "amorphous SiO₂/largely crystalline HfO₂ with an oxide layer of 75% Ho and 25% Nb", "family": "dipole layers between amorphous silica and largely crystalline hafnia", "design": {"dopant": "Nb", "codopant": "Ho", "share": 75}, "added_cations_1e14_per_cm2": {"Ho": 5.44, "Nb": 1.81}, "method": "Learned potentials made this structure. NEP89 quenched the two films, and PET-MAD relaxed them, and then, with every mass set to 25 u, melted the middle of the stack at 5000 K, held it at 3200 K for 4.5 ps, cooled it to 1400 K in 9 ps and then to 100 K, and relaxed it. r²SCAN in our DFT code at 500 eV (PAW, Γ point, dipole correction) then relaxed it for up to 12 steps, towards 0.12 eV/Å. Atoms tagged 0 stayed where the potentials put them, and those tagged 2 moved as one body. The undoped stacks' and crystalline oxides' values were calculated beforehand in our DFT code, with the same PAW files. A threshold shift is the vacuum step of a blank, which is the same stack with a layer of HfO₂, less this stack's. The learned potential is poor for open 4f shells, so it melted Y in place of Ho, and only the DFT relaxation tells the two apart. There Ho is trivalent, with its 4f electrons held in the core, so their levels are left out of the gap.", "check_against_measurements": "This method missed its check: for six elements, differences between mean shifts were 0.32 V off, where 0.25 was allowed and predicting no change gives 0.44. That supports a large change's direction, and not its size. The other quantities are unchecked. No measured shift was compared for Ho. No measured shift was compared for Nb.", "limits": "There is no silicon channel, gate metal or fixed charge, and the layer was put at the interface by hand. The potentials have no explicit long-range electrostatics. PET-MAD's energies favour large dipoles more than r²SCAN's do, so it probably exaggerates differences between layers. The slab's free faces can set its gap. The melt's height is fixed by an assumed volume for each oxide, which the added thickness mostly repeats.", "note": "This is one small glass. Its step scatters from glass to glass by 0.6 to 1.2 V, depending on the layer, so only the mean of many is a prediction. A state's shares are as our DFT code divides it among the atoms, and another division would give other shares.", "caution": "Some of these results are doubtful; see the notes after them.", "zero_of_the_shifts": "The blank only adds HfO₂ to HfO₂, which should shift nothing, yet its vacuum step lies 0.26 ± 0.05 V from that of the stack with no layer, for an unknown cause. So the zero of these shifts is unsure by about that much, and those from the blank were mostly more negative than the measured ones.", "threshold_shift_of_all_cells_V": {"mean": -0.393, "standard_error": 0.077, "cells": 127, "mean_from_the_stack_with_no_layer": -0.137}, "r2SCAN": {"vacuum_step_hafnia_less_silica_eV": -1.063, "slab_gap_eV": 3.345, "highest_filled_state_shares": {"O": 0.95, "Si": 0.0, "Hf": 0.04, "Ho": 0.0, "Nb": 0.0}, "lowest_empty_state_shares": {"O": 0.32, "Si": 0.0, "Hf": 0.04, "Ho": 0.02, "Nb": 0.62}, "threshold_shift_V": 0.113, "largest_force_left_eV_per_angstrom": 0.106, "dopants": {"Ho": {"effective_coordination_number": 4.97, "oxygen_bond_angstrom": 2.251, "share_of_its_oxygens_on_Si": 0.42, "share_of_its_oxygens_on_Hf": 0.54}, "Nb": {"effective_coordination_number": 4.24, "oxygen_bond_angstrom": 1.886, "share_of_its_oxygens_on_Si": 0.12, "share_of_its_oxygens_on_Hf": 0.5}}, "Si_O_Si_bridges": 43, "oxygens_on_one_Si": 10, "O_O_bonds": 0}, "structure_from_the_learned_potentials": {"cell_angstrom": [10.5, 10.5, 29.0], "elements": "O O O O Si O O Si O O O Si O O Si O O Si O O O O O O O O O O Si O Si O Si O O Si O Si O O O O Si O Si O O Si O O Si Si Si O O Si O O O O O Si Si O Si Si O Si Si Si O O O O O O O O O O Hf Hf Hf Hf Hf O Hf O O Hf Hf O O O O O O O O Hf O O O Hf Hf O Hf O O Hf Hf O Hf O O Hf O O O O O O Hf O O Hf Hf Hf O O Hf Hf Hf O Hf O O O O O O O O O Ho O O O Ho Ho O Ho O O Ho O Nb O O Ho O O O Nb O O", "tags": "0100001010110000100011001011011001110111011010101010100011111110001101102121212122212111221212222211221212211112222121111221121121112222111112211111111111111111111111", "positions_angstrom": [[1.927, 1.31, 7.483], [8.636, 8.148, 12.443], [3.949, 4.829, 5.712], [0.362, 1.265, 5.362], [1.901, 1.433, 5.85], [4.692, 8.739, 5.228], [5.762, 6.565, 11.17], [2.369, 4.428, 5.842], [10.074, 2.716, 11.996], [0.579, 6.617, 7.286], [1.114, 6.395, 11.71], [4.559, 2.548, 15.285], [9.398, 4.539, 7.063], [5.057, 4.369, 7.913], [8.849, 8.543, 5.908], [2.846, 0.21, 5.336], [1.826, 8.846, 11.176], [0.757, 1.27, 8.6], [10.086, 7.746, 5.187], [2.122, 8.178, 5.707], [10.092, 10.109, 11.431], [8.193, 5.417, 11.867], [7.41, 8.107, 5.275], [7.438, 3.297, 8.288], [6.709, 1.681, 10.908], [5.612, 6.641, 6.522], [4.612, 8.007, 9.444], [3.139, 5.946, 10.062], [5.364, 5.053, 6.482], [1.897, 4.001, 11.343], [3.378, 1.059, 12.872], [6.166, 9.104, 7.346], [8.04, 3.655, 6.811], [4.882, 2.482, 9.415], [0.471, 5.17, 9.427], [8.7, 8.077, 9.119], [9.86, 1.13, 7.795], [0.545, 9.33, 10.362], [4.176, 0.882, 11.469], [0.848, 2.318, 9.785], [2.357, 2.89, 5.289], [7.993, 9.233, 10.074], [7.156, 5.892, 10.708], [6.804, 4.389, 6.001], [1.06, 2.619, 11.374], [1.598, 4.3, 7.298], [3.602, 7.406, 12.102], [5.981, 8.136, 6.038], [8.01, 0.217, 12.587], [1.528, 5.65, 5.087], [5.3, 1.21, 10.363], [9.491, 1.085, 6.208], [5.972, 3.576, 8.975], [8.904, 10.156, 5.756], [3.611, 9.394, 7.534], [0.962, 7.053, 5.769], [6.006, 1.906, 15.794], [10.224, 8.073, 9.729], [7.903, 6.681, 9.484], [1.036, 10.309, 9.227], [6.555, 4.409, 10.269], [8.512, 9.545, 11.643], [4.281, 7.005, 10.664], [8.875, 8.168, 7.482], [4.966, 9.235, 8.425], [0.256, 5.11, 7.801], [4.193, 2.192, 13.724], [1.681, 5.371, 10.523], [3.306, 9.262, 5.935], [2.024, 7.708, 12.302], [5.34, 10.472, 9.341], [8.444, 2.309, 5.988], [2.522, 6.588, 23.85], [2.568, 10.101, 20.176], [2.518, 1.338, 23.853], [6.584, 2.747, 19.52], [6.02, 9.028, 23.909], [4.455, 6.357, 17.631], [4.267, 1.378, 21.899], [1.982, 7.648, 19.069], [9.52, 5.217, 22.379], [4.27, 2.631, 23.483], [0.771, 7.88, 23.481], [4.442, 9.776, 19.196], [7.769, 7.881, 23.481], [10.135, 2.673, 15.973], [0.87, 9.275, 19.337], [5.238, 7.973, 19.74], [7.769, 1.381, 21.898], [0.77, 2.63, 23.482], [0.165, 4.504, 16.72], [2.52, 9.028, 23.913], [0.73, 0.204, 15.011], [0.771, 4.102, 22.093], [0.766, 1.379, 21.897], [2.52, 3.779, 23.911], [9.518, 6.585, 23.851], [7.767, 6.63, 21.896], [4.067, 1.317, 18.621], [4.602, 2.444, 20.054], [6.018, 6.587, 23.851], [9.52, 3.776, 23.904], [0.73, 4.092, 18.701], [2.522, 10.467, 22.384], [10.302, 0.672, 16.685], [6.02, 1.338, 23.853], [6.02, 5.217, 22.38], [9.526, 5.722, 15.21], [9.941, 7.956, 19.826], [7.848, 1.063, 19.635], [0.532, 2.287, 19.956], [7.769, 9.353, 22.093], [6.02, 10.467, 22.383], [9.52, 9.025, 23.904], [6.02, 3.779, 23.908], [7.824, 4.376, 19.288], [4.268, 6.628, 21.894], [6.638, 6.346, 15.658], [5.863, 0.353, 20.302], [0.761, 9.514, 17.369], [6.088, 5.291, 20.274], [4.27, 4.101, 22.094], [4.269, 7.879, 23.481], [1.008, 1.554, 18.155], [2.499, 5.484, 20.324], [7.77, 2.631, 23.482], [7.949, 2.581, 15.903], [4.31, 6.121, 19.629], [4.27, 9.351, 22.094], [4.186, 4.04, 18.791], [0.641, 6.192, 19.572], [2.683, 3.013, 17.889], [9.521, 10.466, 22.381], [0.774, 9.353, 22.094], [2.52, 5.216, 22.381], [7.769, 4.103, 22.092], [2.483, 2.663, 20.119], [8.169, 2.885, 13.976], [4.836, 9.561, 17.294], [8.242, 4.168, 17.237], [9.339, 5.363, 20.293], [9.52, 1.334, 23.854], [0.769, 6.628, 21.896], [8.292, 1.302, 17.652], [6.921, 10.067, 16.736], [9.804, 0.298, 20.166], [3.221, 10.226, 13.73], [3.351, 2.089, 16.226], [2.346, 9.173, 15.325], [7.657, 7.826, 19.921], [1.851, 1.583, 12.356], [7.879, 3.087, 11.897], [7.556, 6.354, 18.35], [4.736, 4.194, 15.329], [9.713, 6.547, 13.16], [8.352, 8.344, 16.362], [8.358, 6.57, 16.626], [8.597, 0.594, 15.405], [10.149, 6.263, 17.645], [9.787, 1.035, 13.57], [7.508, 9.676, 18.797], [2.073, 4.463, 16.537], [9.08, 2.81, 19.828], [4.773, 6.035, 15.882], [3.739, 7.297, 15.104], [1.27, 7.894, 13.704]]}, "structure_after_r2SCAN": {"cell_angstrom": [10.5, 10.5, 29.0], "elements": "O O O O Si O O Si O O O Si O O Si O O Si O O O O O O O O O O Si O Si O Si O O Si O Si O O O O Si O Si O O Si O O Si Si Si O O Si O O O O O Si Si O Si Si O Si Si Si O O O O O O O O O O Hf Hf Hf Hf Hf O Hf O O Hf Hf O O O O O O O O Hf O O O Hf Hf O Hf O O Hf Hf O Hf O O Hf O O O O O O Hf O O Hf Hf Hf O O Hf Hf Hf O Hf O O O O O O O O O Ho O O O Ho Ho O Ho O O Ho O Nb O O Ho O O O Nb O O", "tags": "0100001010110000100011001011011001110111011010101010100011111110001101102121212122212111221212222211221212211112222121111221121121112222111112211111111111111111111111", "positions_angstrom": [[1.927, 1.31, 7.483], [8.516, 8.09, 12.313], [3.949, 4.829, 5.712], [0.362, 1.265, 5.362], [1.901, 1.433, 5.85], [4.692, 8.739, 5.228], [5.757, 6.604, 11.176], [2.369, 4.428, 5.842], [10.018, 2.705, 11.981], [0.579, 6.617, 7.286], [1.107, 6.393, 11.685], [4.248, 2.432, 15.132], [9.398, 4.539, 7.063], [5.057, 4.369, 7.913], [8.849, 8.543, 5.908], [2.846, 0.21, 5.336], [1.774, 8.856, 11.176], [0.757, 1.27, 8.6], [10.086, 7.746, 5.187], [2.122, 8.178, 5.707], [9.982, 10.086, 11.41], [8.198, 5.415, 11.79], [7.41, 8.107, 5.275], [7.438, 3.297, 8.288], [6.696, 1.759, 10.772], [5.612, 6.641, 6.522], [4.598, 8.018, 9.446], [3.147, 5.925, 10.067], [5.364, 5.053, 6.482], [1.849, 3.984, 11.35], [3.276, 0.953, 12.714], [6.166, 9.104, 7.346], [8.04, 3.655, 6.811], [4.81, 2.495, 9.385], [0.473, 5.177, 9.422], [8.68, 8.06, 9.092], [9.86, 1.13, 7.795], [0.492, 9.338, 10.37], [4.173, 0.783, 11.379], [0.772, 2.371, 9.736], [2.357, 2.89, 5.289], [7.932, 9.226, 9.971], [7.128, 5.916, 10.677], [6.804, 4.389, 6.001], [0.996, 2.608, 11.332], [1.598, 4.3, 7.298], [3.564, 7.427, 12.084], [5.981, 8.136, 6.038], [7.817, 0.154, 12.451], [1.528, 5.65, 5.087], [5.282, 1.219, 10.301], [9.491, 1.085, 6.208], [5.955, 3.556, 8.975], [8.904, 10.156, 5.756], [3.611, 9.394, 7.534], [0.962, 7.053, 5.769], [5.655, 1.717, 15.652], [10.194, 8.074, 9.717], [7.878, 6.665, 9.433], [1.021, 10.331, 9.262], [6.497, 4.446, 10.245], [8.394, 9.502, 11.55], [4.264, 7.015, 10.666], [8.875, 8.168, 7.482], [4.966, 9.235, 8.425], [0.256, 5.11, 7.801], [4.005, 2.136, 13.554], [1.682, 5.36, 10.524], [3.306, 9.262, 5.935], [1.984, 7.723, 12.303], [5.376, 10.495, 9.275], [8.444, 2.309, 5.988], [2.05, 6.498, 23.577], [2.138, 10.012, 19.919], [2.046, 1.249, 23.58], [6.127, 2.665, 19.228], [5.548, 8.938, 23.635], [4.069, 6.282, 17.396], [3.795, 1.288, 21.625], [1.538, 7.55, 18.879], [9.049, 5.127, 22.105], [3.798, 2.542, 23.21], [0.299, 7.79, 23.207], [3.978, 9.702, 18.893], [7.297, 7.791, 23.207], [9.749, 2.548, 15.751], [0.414, 9.159, 19.152], [4.778, 7.913, 19.456], [7.297, 1.291, 21.625], [0.298, 2.54, 23.208], [-0.254, 4.406, 16.454], [2.049, 8.939, 23.639], [0.483, 0.141, 14.864], [0.3, 4.012, 21.819], [0.294, 1.29, 21.623], [2.048, 3.69, 23.637], [9.047, 6.495, 23.577], [7.295, 6.541, 21.622], [3.632, 1.234, 18.362], [4.146, 2.358, 19.803], [5.546, 6.498, 23.577], [9.048, 3.686, 23.63], [0.303, 3.989, 18.43], [2.05, 10.377, 22.11], [9.938, 0.518, 16.477], [5.548, 1.249, 23.58], [5.548, 5.127, 22.106], [9.21, 5.678, 14.986], [9.449, 7.858, 19.574], [7.373, 0.975, 19.37], [0.084, 2.215, 19.691], [7.298, 9.264, 21.819], [5.548, 10.378, 22.11], [9.049, 8.935, 23.631], [5.549, 3.689, 23.634], [7.372, 4.29, 19.033], [3.796, 6.539, 21.62], [6.274, 6.256, 15.438], [5.387, 0.278, 20.039], [0.367, 9.388, 17.193], [5.624, 5.223, 19.997], [3.798, 4.012, 21.82], [3.798, 7.789, 23.207], [0.598, 1.444, 17.93], [2.032, 5.371, 20.059], [7.298, 2.542, 23.208], [7.589, 2.462, 15.71], [3.834, 6.046, 19.378], [3.798, 9.262, 21.821], [3.727, 3.953, 18.53], [0.178, 6.088, 19.319], [2.254, 2.911, 17.621], [9.05, 10.377, 22.108], [0.302, 9.263, 21.821], [2.048, 5.127, 22.107], [7.298, 4.013, 21.818], [2.041, 2.57, 19.867], [7.873, 2.78, 13.794], [4.233, 9.478, 16.926], [7.858, 4.076, 16.996], [8.889, 5.257, 20.029], [9.048, 1.245, 23.58], [0.297, 6.538, 21.623], [7.872, 1.186, 17.414], [6.488, 9.994, 16.435], [9.315, 0.186, 19.901], [3.12, 10.134, 13.599], [2.979, 1.961, 15.982], [2.25, 9.23, 15.279], [7.172, 7.753, 19.65], [1.784, 1.472, 12.17], [7.868, 3.158, 11.76], [7.161, 6.281, 18.098], [4.455, 4.06, 15.228], [9.684, 6.586, 13.06], [7.945, 8.284, 16.138], [7.981, 6.509, 16.386], [8.258, 0.465, 15.194], [9.752, 6.171, 17.414], [9.538, 1.002, 13.46], [6.928, 9.592, 18.49], [1.647, 4.329, 16.239], [8.621, 2.722, 19.566], [4.423, 5.938, 15.665], [3.422, 7.213, 14.89], [1.13, 7.911, 13.647]]}, "notes_on_the_results": {"known_limit": "Where our DFT code holds a lanthanide's 4f shell in the core, it uses pslibrary's PAW files with an added f projector. That projector was set by agreement with VASP, so a repeat in VASP isn't wholly independent. "}, "run_times": ["melt and quench of 2 cells with the learned potential PET-MAD, 64 runs (166 atoms): 2,017 to 4,886 s each on 4 vCPUs (AMD EPYC, Intel Xeon).", "r²SCAN relaxation in our DFT code, 128 runs (166 atoms): 128 to 1,450 s each on 16 vCPUs (AMD EPYC, Intel Xeon).", "HSE06 single point in our DFT code, 4 runs (166 atoms): 413 to 630 s each on 16 vCPUs (AMD EPYC)."]}